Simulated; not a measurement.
{"formula": "Ca3CuIrO6", "space_group": "C2/c", "property": "orbital make-up of the electronic states", "method": {"name": "r²SCAN, with Löwdin's projections of the states", "program": "our DFT code", "known_error": "In our tests on 61 crystals, our DFT code and VASP agreed within 0.05 eV on a centre and 1 point on a share nine times in ten, but another choice of orbitals often changes a share by 10 to 60% of itself, and typically moves a centre by 0.1 eV, or by 0.3 for an early metal's d and 0.7 for a metal's p."}, "notes": ["Our DFT code projects the states on free atoms' orbitals, made orthogonal by Löwdin's method, and our own script averages over energy, so counts and shares are approximate.", "A shell's centre is the mean energy of the middle 80% of its filled states, over all its element's atoms, and its marks are the means around their 10% and 90% points. Its count includes its share of the bonds, so a formally empty shell has one too.", "What a shell has below the lowest energy that is counted, as in the 2s bands of N, O and F, is left out, so its count can be short.", "Energies are from the valence-band top, and states are counted down to −12 eV. A shell may have gaps between its marks, so its centre is a mean and needn't be a level. Weight in a distant band can pull a mark far out, and the centre too.", "The shares of the highest filled and the lowest empty state are means over any states that are degenerate with them. Those within 0.3 eV can differ, since a flatter band nearby can outweigh that state.", "The rest of the states lies in shells that aren't named, such as most elements' outer s, or in no orbital, as between the atoms. Most metals' empty p shells aren't projected on, so their neighbours' counts and shares take in part of that weight.", "The empty d shell of Ca is projected on for the shares, and not for the counts.", "The d shell of Ca is wide enough to take in part of the neighbours' states, so its weight in the filled states can be too high.", "These states are calculated without spin–orbit coupling, which would split Ir 5d, and could mix or swap the make-up of the band edges.", "The remaining notes are on the crystal's structure and ground state.", "r²SCAN binds monovalent Cu in oxides too weakly against divalent Cu and the metal, by about 0.1 eV for each Cu atom in our test against measurement. So it makes Cu₂O unstable against CuO and Cu, though the real one is stable.", "The ground state's two gaps alone don't show whether spin–orbit coupling has inverted the bands.", "With spin–orbit coupling a gap in r²SCAN is usually too narrow, unless the bands are inverted, so it needn't be nearer the real one than the gap without.", "The magnetic orders were compared without spin–orbit coupling, which is strong on Ir, and can change which is lowest.", "r²SCAN can choose the wrong magnetic order, or give one to a crystal that really has none."], "caution": "The crystal's structure or ground state is in some doubt; see the notes after the results.", "structure": {"cell": {"a": 8.982, "b": 9.308, "c": 6.458, "beta": 89.89}, "sites": [["Ca", "4e", 0, 0.0994, 0.25], ["Ca", "8f", 0.1887, 0.4228, 0.3775], ["Cu", "4e", 0, 0.6836, 0.25], ["Ir", "4c", 0.25, 0.25, 0], ["O", "8f", 0.054, 0.3481, 0.0426], ["O", "8f", 0.1427, 0.0685, 0.934], ["O", "8f", 0.2154, 0.3183, 0.7055]], "relaxed_in": "r²SCAN", "starting_structure": "a measured one from the Crystallography Open Database"}, "values": {"filled_shells": {"Cu 3d": {"electrons_per_atom": 9.3, "centre_eV": -3.15, "lower_mark_eV": -5.5, "upper_mark_eV": -1.7}, "Ir 5d": {"electrons_per_atom": 6.7, "centre_eV": -3.81, "lower_mark_eV": -6.6, "upper_mark_eV": -0.3}, "O 2p": {"electrons_per_atom": 5.2, "centre_eV": -3.92, "lower_mark_eV": -6.3, "upper_mark_eV": -1.6}}, "shares_within_0.3_eV_of_the_valence_band_top_percent": {"Ir 5d": 48, "O 2p": 41, "Cu 3d": 5, "Ca 3d": 3, "the rest": 2}, "shares_within_0.3_eV_of_the_conduction_band_bottom_percent": {"Ir 5d": 56, "O 2p": 34, "Ca 3d": 4, "Cu 3d": 3, "the rest": 3}, "shares_of_the_highest_filled_state_percent": {"Ir 5d": 50, "O 2p": 44, "Ca 3d": 3, "Cu 3d": 1, "the rest": 2}, "shares_of_the_lowest_empty_state_percent": {"Ir 5d": 54, "O 2p": 33, "Ca 3d": 5, "Cu 3d": 5, "the rest": 3}}, "ground_state": {"method": "r²SCAN", "program": "our DFT code", "energy_above_hull_meV_per_atom": 38, "magnetic_order": "antiferromagnetic"}, "notes_on_the_results": {"notes": ["The remaining notes are on the crystal's structure and ground state.", "Without a U, the gap in r²SCAN of a compound with moments on an open d shell can be several times too narrow."]}, "run_times": {"this_property": ["Our DFT code, r²SCAN single point with density of states, 2 runs (22 atoms, 5×5×5 k-mesh, 9×9×9 k-mesh for the density of states, spin-polarised): 4.1 to 5.1 min each on 16 vCPUs (AMD EPYC).", "Of these, the runs added for the analysis of the shells used 66 vCPU-minutes.", "Of these, the runs added for the analysis of the band edges used 82 vCPU-minutes."]}}